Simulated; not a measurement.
{"formula": "CsRbBi2O4", "space_group": "C2", "property": "band gap", "method": {"name": "HSE06, without phonons or spin–orbit coupling, but for the values that name the coupling", "program": "dft", "known_error": "In our tests on 150 semiconductors to which it gave 1 to 4 eV, HSE06 missed the measured gap by 0.3 eV on average, and was up to about 1 eV too narrow in ionic ones."}, "notes": ["HSE06's band edges were sought on its k-mesh, at points where the ground state's bands lie at or near their edges, and where its own levels pointed to a narrower gap. So a place that symmetry doesn't fix is usually taken from those bands, and is only rough.", "The change that spin–orbit coupling makes to the gap is from HSE06 made self-consistent with it.", "In our tests on 16 gaps under 4 eV, HSE06 with the coupling was 0.2 eV narrower than measured on average, and it can be 1 eV narrower in an ionic crystal.", "Coordinates of k are in the reciprocal axes of the conventional cell."], "values": {"band_gap_eV": 3.26, "gap_type": "direct", "valence_top_at": "near k = (0.05, 1, 0.05)", "conduction_bottom_at": "near k = (0.05, 1, 0.05)", "least_direct_gap_eV": 3.26, "band_gap_with_spin_orbit_eV": 3.18, "least_direct_gap_with_spin_orbit_eV": 3.18}, "structure": {"cell": {"a": 8.221, "b": 8.997, "c": 5.979, "beta": 123.27}, "sites": [["Cs", "2a", 0, 0, 0], ["Rb", "2b", 0, 0.2758, 0.5], ["Bi", "2a", 0, 0.5484, 0], ["Bi", "2b", 0, 0.731, 0.5], ["O", "4c", 0.1772, 0.5845, 0.4588], ["O", "4c", 0.1791, 0.6956, 0.9634]], "relaxed_in": "r²SCAN", "starting_structure": "a calculated one from the Open Quantum Materials Database"}, "ground_state": {"method": "r²SCAN", "program": "dft", "energy_above_hull_meV_per_atom": 8, "band_gap_eV": 2.62, "band_gap_with_spin_orbit_eV": 2.52, "magnetic_order": "none"}, "run_times": {"this_property": ["HSE06 single point with band energies, 2 runs (8 atoms): 15 s (3×3×3 k-mesh, bands at 3 k-points) and 22 s (60 k-points, bands at 4 k-points) on 16 vCPUs (Intel Xeon).", "HSE06+SOC single point with band energies (8 atoms, 3×3×3 k-mesh, bands at 3 k-points): 2.7 min on 16 vCPUs (Intel Xeon).", "Together these used 54 vCPU-minutes."]}}